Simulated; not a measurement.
{"formula": "CsRbAu2ZrTe4", "space_group": "P2", "property": "Bader charges", "method": {"name": "r²SCAN+rVV10, with Bader's analysis of the density", "program": "our DFT code", "known_error": "In our tests on over 100 crystals, our DFT code's and VASP's mean charges of an element differed by 0.01 e in the median, and by about 0.3 e at most, in perchlorates, where our DFT code's match a calculation with all the electrons."}, "notes": ["A Bader charge is not an oxidation state: in a salt it's usually smaller, and in an alloy it also counts how the atoms share the space.", "Our own script averages the atoms' charges, and gives any maximum of the density on a bond between two like atoms of a non-metal or metalloid to those atoms.", "The values leave out spin–orbit coupling.", "The remaining notes are on the crystal's structure and ground state.", "The gap in r²SCAN+rVV10 is typically 20 to 30% too narrow, by our tests."], "values": {"mean_charges_e": {"Cs": 0.76, "Rb": 0.81, "Au": -0.4, "Zr": 1.69, "Te": -0.61}, "mean_basin_volumes_Å3": {"Cs": 37.1, "Rb": 29.9, "Au": 28.2, "Zr": 16.2, "Te": 41.8}}, "structure": {"cell": {"a": 6.398, "b": 6.394, "c": 8.132, "beta": 112.7}, "sites": [["Cs", "1a", 0, 0, 0], ["Rb", "1c", 0.5, 0.4917, 0], ["Au", "1b", 0, 0.7465, 0.5], ["Au", "1d", 0.5, 0.2453, 0.5], ["Zr", "1d", 0.5, 0.7432, 0.5], ["Te", "2e", 0.1444, 0.4953, 0.2856], ["Te", "2e", 0.3579, 0.9924, 0.7152]], "relaxed_in": "r²SCAN+rVV10", "starting_structure": "a calculated one from the Open Quantum Materials Database"}, "ground_state": {"method": "r²SCAN+rVV10", "program": "our DFT code", "energy_above_hull_meV_per_atom": 4, "magnetic_order": "none"}, "run_times": {"this_property": ["Our DFT code, r²SCAN+rVV10 single point with Bader charges (9 atoms, 126 k-points): 65 s on 4 vCPUs (Intel Xeon)."]}}